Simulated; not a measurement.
{"subject": "A step of wet etching: the Si–N bond of SiF₃–NHSiH₃, attacked in water by water, helped by H₃PO₄, with 3 further water molecules", "context": "The cluster is a free molecule that stands for one site of silicon nitride, with no lattice to hold it. The etchant is met in hot phosphoric acid. Clusters and etchants are crossed systematically, so this needn't be a workable etch, and one step's rate isn't a film's etch rate.", "cluster_smiles": "F[Si:1](F)(F)[NH:2][SiH3]", "etchant_smiles": "[OH2:3].OP(O)(O)=O", "numbered_atoms": "1 is the centre, 2 leaves it, and 3 or an atom like it attacks. Protons on N, O, S and halogens are free to move, so the names are of the starting forms.", "total_charge": 0, "method": {"search": "A learned potential (OrbMol-v2), with a correction for the solvent that we fitted to DFT, searched at random for the complexes, intermediates and saddles, with protons passing directly or by way of the other molecules. It kept only paths on which the named etchant breaks the named bond, though a water may bind the centre too, and which leave the cluster's other bonds whole. So an attack by another of the molecules, on another bond or on a capping group may be faster. Most of that search ran on a quicker network that we taught to copy the potential, which then refined the lowest. All structures are closed shells, so no path by way of radicals, or of the solid's own electrons and holes, was searched.", "structures_and_vibrations": "B3LYP-D4 in PySCF, in a C-PCM continuum of water with SMD's radii (but at least 2 Å for metals), then converged the lowest candidates, followed each saddle downhill to both its ends by relaxations in short steps, and gave the vibrations, by differences of its forces. Its basis is def2-SVP on H to F, and def2-TZVP on heavier atoms without the main groups' f functions, with diffuse functions on N, chalcogens and halogens. Every structure, vibration and energy here is from DFT or beyond. ", "energies": "Final energies are single points by PySCF, in the def2-TZVPD basis with density fitting, in SMD's continuum of water at 25 °C, with SMD18's radii for Br and I and at least 2 Å for each metal. Elements past Kr have def2's scalar-relativistic core potentials, and there is no other relativity, no spin–orbit coupling and no counterpoise correction. The second continuum is C-PCM, with 1.2 times the van der Waals radii (1.32 Å for H, and at least 2.4 Å for metals) and no surface tensions. The values in a vacuum are on the same structures. There most ions with two or more negative charges don't bind their last electrons, which only the basis holds in. CCSD(T) is a composite estimate of its basis limit in a vacuum, with ωB97M-V's solvation energy added: Hartree–Fock in quadruple zeta, MP2's correlation extrapolated from triple and quadruple zeta (both by PySCF), and Psi4's DLPNO-CCSD(T) less its local MP2 in triple zeta, with its normal cut-offs, but for a tight one on pairs and looser ones on triples. The bases are jun-cc-pV(n+d)Z for H, B to F and Al to Cl, cc-pwCVnZ for the d block, and aug-cc-pwCVnZ less its highest diffuse shell for the heavier p block, with core potentials from Cu on. The d block's outer cores and the heavier p block's d shells are correlated, and other cores are frozen. On 14 small reactions of ours, the local approximation was 0.014 eV (0.6% of their mean size) from canonical CCSD(T) on average, and at most 0.04 eV (3%), and bound every complex a little too weakly.", "charges_and_bond_orders": "Charges, Wiberg's bond orders (both in intrinsic atomic orbitals) and frontier levels are ωB97M-V's in SMD. Atoms are numbered by their lines in that point's own structure, and angles are in degrees.", "free_energies": "A free energy adds to each method's energy the zero-point and thermal terms of a rigid rotor and harmonic oscillator, with Grimme's free-rotor entropy for soft modes, at 1 mol/L. Each state is the lowest arrangement that was found for it, with no symmetry number or entropy of conformers, so values are for one bond. Changes of conformer and of hydrogen bonds, the moves of protons away from an intermediate's centre or within the reactants' and products' complexes, and a metal's uptake of water are all taken to be fast.", "barriers_and_rates": "The barrier is the largest rise in free energy along the path, from the separate reactants, their complex, or any intermediate that is reached before that rise's top. B3LYP-D4, with estimated thermal terms, judges which minima off the path are so reached. But where such a minimum seemed deep enough to raise the barrier, and its way in lay within about 30 kJ/mol of that top, ωB97M-V at 25 °C settles it for all methods. Every method's barrier is along the path that is lowest by ωB97M-V, which needn't be its own lowest. Rates are Eyring's, with no tunnelling or recrossing. The continuum is that of pure water at 25 °C at every temperature, which is a rough stand-in for a hot or concentrated bath, and its own entropy is counted in the energy. Bringing molecules together costs a gas's entropy here, so a barrier from the separate reactants probably grows too fast with temperature, by roughly 15 kJ/mol in 100 K, and these rates give no reliable activation energy."}, "known_errors": "These calculations missed their check against measurements, in every method. On 31 measured rates of molecules in water, ωB97M-V's barriers are 13 kJ/mol (17%) off on average, which is over a hundredfold in rate. It orders 49 of 53 clearly different pairs of molecules' rates rightly, but its differences are about as far off as the measured ones are large. Against 19 etch rates of Si, Ge and their compounds, each taken as one site's barrier, it's 27 kJ/mol (30%) off, and orders only 16 of 21 clear pairs rightly, so it doesn't predict selectivities. Its 22 activation energies are 30 kJ/mol (51%) too low on average. No molecule tested an oxidation, fluoride's attack on Si, or any bond of Si or Ge but Si–O, and nothing tested HfO₂, ZrO₂, a low-k film or any III–V compound but AlN. For Si–N bonds, ωB97M-V's barriers are 38 kJ/mol (40%) too low on average against six etch rates of silicon nitride, and they wrongly make it faster than silica in dilute HF. Water's own path also runs in such a bath, so a barrier above water's doesn't mean that this etchant slows the step. In our own tests, three new searches in place of the one, with an earlier and less thorough way of following them up, moved 102 barriers by 4 kJ/mol (6%) on average, 13 of them by over 10, and by at most 26. Converging and vibrating the structures again in a triple-zeta basis on every atom moved 21 smaller cases' barriers by 1.2 kJ/mol (1.4%) on average, and by at most 4. The forces leave out the grid's response. Adding it, on a finer grid, moved 34 structures' free energies by 0.3 kJ/mol on average (0.4% of a typical barrier), and by at most 3.", "separate_reactants": {"about": "The zero of every level is the cluster alone at 1 mol/L, and the etchant together with its waters at 1 mol/L, each in the continuum.", "cluster": {"centre": "Si2", "centre's_charge": 2.09, "centre's_neighbours": [{"atoms": "Si2–N5", "group": "NH(Si), which leaves", "length_ang": 1.665, "bond_order": 0.86, "charge": -1.22, "hydrogen_bonds_accepted": 0}, {"atoms": "Si2–F1", "group": "F", "length_ang": 1.595, "bond_order": 0.65, "charge": -0.57, "hydrogen_bonds_accepted": 0, "angle_from_the_leaving_atom": 115}, {"atoms": "Si2–F3", "group": "F", "length_ang": 1.59, "bond_order": 0.65, "charge": -0.57, "hydrogen_bonds_accepted": 0, "angle_from_the_leaving_atom": 111}, {"atoms": "Si2–F4", "group": "F", "length_ang": 1.592, "bond_order": 0.65, "charge": -0.57, "hydrogen_bonds_accepted": 0, "angle_from_the_leaving_atom": 113}], "highest_filled_eV": -10.574, "lowest_empty_eV": 0.729, "imaginary_modes_counted_as_real_per_cm": ["52i"]}, "etchant_with_its_waters": {"molecules": "H₃PO₄ + 4 H₂O", "highest_filled_eV": -11.133}}, "mechanism": "associative: the centre takes a new group, and the bond breaks afterwards", "lowest_path_found": [{"point": "the reactants' complex", "molecules": "Si₂H₄NF₃ + H₃PO₄ + 4 H₂O", "free_energy_at_25_C_kJ_per_mol": {"ωB97M-V": 19.1, "PBE0-D3(BJ)": 14.5, "r²SCAN-D4": 13.5, "LC-ωPBE-D3(BJ)": 18.3, "CCSD(T)": 23.2, "ωB97M-V in C-PCM": 23.8}, "energy_without_thermal_terms_by_ωB97M-V_kJ_per_mol": -33.9, "centre": "Si2", "centre's_charge": 2.07, "centre's_neighbours": [{"atoms": "Si2–N5", "group": "NH(Si), which leaves", "length_ang": 1.657, "bond_order": 0.88, "charge": -1.23, "hydrogen_bonds_accepted": 0}, {"atoms": "Si2–F1", "group": "F", "length_ang": 1.591, "bond_order": 0.66, "charge": -0.57, "hydrogen_bonds_accepted": 0, "angle_from_the_leaving_atom": 112}, {"atoms": "Si2–F3", "group": "F", "length_ang": 1.599, "bond_order": 0.64, "charge": -0.56, "hydrogen_bonds_accepted": 1, "angle_from_the_leaving_atom": 113}, {"atoms": "Si2–F4", "group": "F", "length_ang": 1.597, "bond_order": 0.64, "charge": -0.57, "hydrogen_bonds_accepted": 0, "angle_from_the_leaving_atom": 116}]}, {"point": "held point 1", "what": "No lower saddle was found for this part, in which Si2–O8 forms. In its place this is the structure relaxed with Si2–O8 held apart, from which DFT falls to the bonded side when it's let go.", "force_left_on_that_bond_eV_per_ang": 0.1, "free_energy_at_25_C_kJ_per_mol": {"ωB97M-V": 26.5, "PBE0-D3(BJ)": 27.8, "r²SCAN-D4": 23.5, "LC-ωPBE-D3(BJ)": 27.5, "CCSD(T)": 31.7, "ωB97M-V in C-PCM": 29.6}, "energy_without_thermal_terms_by_ωB97M-V_kJ_per_mol": -27.1, "centre": "Si2", "centre's_charge": 2.07, "centre's_neighbours": [{"atoms": "Si2–N5", "group": "NH(Si), which leaves", "length_ang": 1.664, "bond_order": 0.86, "charge": -1.22, "hydrogen_bonds_accepted": 0}, {"atoms": "Si2–F1", "group": "F", "length_ang": 1.587, "bond_order": 0.66, "charge": -0.56, "hydrogen_bonds_accepted": 0, "angle_from_the_leaving_atom": 113}, {"atoms": "Si2–F3", "group": "F", "length_ang": 1.599, "bond_order": 0.64, "charge": -0.56, "hydrogen_bonds_accepted": 1, "angle_from_the_leaving_atom": 116}, {"atoms": "Si2–F4", "group": "F", "length_ang": 1.595, "bond_order": 0.65, "charge": -0.57, "hydrogen_bonds_accepted": 0, "angle_from_the_leaving_atom": 112}, {"atoms": "Si2–O8", "group": "O(P)", "length_ang": 3.367, "bond_order": 0, "charge": -1.03, "hydrogen_bonds_accepted": 1, "angle_from_the_leaving_atom": 76}]}, {"point": "intermediate 1", "what": "an adduct", "molecules": "Si₂H₇PNO₄F₃ + 4 H₂O", "free_energy_at_25_C_kJ_per_mol": {"ωB97M-V": -1.4, "PBE0-D3(BJ)": -2.8, "r²SCAN-D4": -6.0, "LC-ωPBE-D3(BJ)": -5.1, "CCSD(T)": 10.7, "ωB97M-V in C-PCM": 2.9}, "energy_without_thermal_terms_by_ωB97M-V_kJ_per_mol": -61.9, "centre": "Si2", "centre's_charge": 1.97, "centre's_neighbours": [{"atoms": "Si2–N5", "group": "NH(Si), which leaves", "length_ang": 1.705, "bond_order": 0.81, "charge": -1.2, "hydrogen_bonds_accepted": 0}, {"atoms": "Si2–F1", "group": "F", "length_ang": 1.647, "bond_order": 0.57, "charge": -0.58, "hydrogen_bonds_accepted": 1, "angle_from_the_leaving_atom": 123}, {"atoms": "Si2–F3", "group": "F", "length_ang": 1.646, "bond_order": 0.58, "charge": -0.58, "hydrogen_bonds_accepted": 1, "angle_from_the_leaving_atom": 125}, {"atoms": "Si2–F4", "group": "F", "length_ang": 1.682, "bond_order": 0.53, "charge": -0.64, "hydrogen_bonds_accepted": 0, "angle_from_the_leaving_atom": 94}, {"atoms": "Si2–O8", "group": "O(P)", "length_ang": 1.82, "bond_order": 0.46, "charge": -0.97, "hydrogen_bonds_accepted": 0, "angle_from_the_leaving_atom": 88}]}, {"point": "saddle 1", "what": "Between the two ends of its descents, H22 moves from O13 to N5 and H24 moves from O11 to O13.", "unstable_mode_per_cm": "891i", "that_mode_mostly_changes": ["N5–H22", "O13–H22"], "free_energy_at_25_C_kJ_per_mol": {"PBE0-D3(BJ)": 27.1, "r²SCAN-D4": 19.1, "LC-ωPBE-D3(BJ)": 28.5, "CCSD(T)": 56.3, "ωB97M-V in C-PCM": 53.2}, "energy_without_thermal_terms_by_ωB97M-V_kJ_per_mol": -24.6, "centre": "Si2", "centre's_charge": 1.98, "centre's_neighbours": [{"atoms": "Si2–N5", "group": "NH(Si), which leaves", "length_ang": 1.781, "bond_order": 0.64, "charge": -1.1, "hydrogen_bonds_accepted": 1}, {"atoms": "Si2–F1", "group": "F", "length_ang": 1.626, "bond_order": 0.62, "charge": -0.58, "hydrogen_bonds_accepted": 0, "angle_from_the_leaving_atom": 122}, {"atoms": "Si2–F3", "group": "F", "length_ang": 1.705, "bond_order": 0.49, "charge": -0.62, "hydrogen_bonds_accepted": 0, "angle_from_the_leaving_atom": 89}, {"atoms": "Si2–F4", "group": "F", "length_ang": 1.716, "bond_order": 0.48, "charge": -0.6, "hydrogen_bonds_accepted": 1, "angle_from_the_leaving_atom": 90}, {"atoms": "Si2–O12", "group": "O(P)", "length_ang": 1.666, "bond_order": 0.67, "charge": -0.98, "hydrogen_bonds_accepted": 0, "angle_from_the_leaving_atom": 119}], "other_changing_bonds": [{"atoms": "N5–H22", "length_ang": 1.365, "bond_order": 0.36}, {"atoms": "O11–H24", "length_ang": 1.427, "bond_order": 0.24}, {"atoms": "O13–H22", "length_ang": 1.172, "bond_order": 0.47}, {"atoms": "O13–H24", "length_ang": 1.06, "bond_order": 0.59}]}, {"point": "intermediate 2", "what": "an adduct", "molecules": "Si₂H₇PNO₄F₃ + 4 H₂O", "free_energy_at_25_C_kJ_per_mol": {"ωB97M-V": -15.3, "PBE0-D3(BJ)": -16.7, "r²SCAN-D4": -20.4, "LC-ωPBE-D3(BJ)": -20.5, "CCSD(T)": -6.5, "ωB97M-V in C-PCM": -12.3}, "energy_without_thermal_terms_by_ωB97M-V_kJ_per_mol": -82.9, "centre": "Si2", "centre's_charge": 2.02, "centre's_neighbours": [{"atoms": "Si2–N5", "group": "NH₂(Si), which leaves", "length_ang": 1.924, "bond_order": 0.47, "charge": -0.95, "hydrogen_bonds_accepted": 0}, {"atoms": "Si2–F1", "group": "F", "length_ang": 1.676, "bond_order": 0.55, "charge": -0.6, "hydrogen_bonds_accepted": 1, "angle_from_the_leaving_atom": 179}, {"atoms": "Si2–F3", "group": "F", "length_ang": 1.622, "bond_order": 0.61, "charge": -0.59, "hydrogen_bonds_accepted": 0, "angle_from_the_leaving_atom": 89}, {"atoms": "Si2–F4", "group": "F", "length_ang": 1.622, "bond_order": 0.61, "charge": -0.59, "hydrogen_bonds_accepted": 0, "angle_from_the_leaving_atom": 88}, {"atoms": "Si2–O8", "group": "O(P)", "length_ang": 1.662, "bond_order": 0.64, "charge": -0.98, "hydrogen_bonds_accepted": 0, "angle_from_the_leaving_atom": 87}], "imaginary_modes_counted_as_real_per_cm": ["17i"]}, {"point": "saddle 2", "what": "Between the two ends of its descents, Si2–O7 forms.", "unstable_mode_per_cm": "84i", "that_mode_mostly_changes": ["Si2–O7"], "free_energy_at_25_C_kJ_per_mol": {"ωB97M-V": 2.4, "PBE0-D3(BJ)": 6.5, "r²SCAN-D4": -0.1, "LC-ωPBE-D3(BJ)": 0.7, "CCSD(T)": 13.7, "ωB97M-V in C-PCM": 3.5}, "energy_without_thermal_terms_by_ωB97M-V_kJ_per_mol": -71.1, "centre": "Si2", "centre's_charge": 1.99, "centre's_neighbours": [{"atoms": "Si2–N5", "group": "NH₂(Si), which leaves", "length_ang": 1.921, "bond_order": 0.48, "charge": -0.94, "hydrogen_bonds_accepted": 0}, {"atoms": "Si2–F1", "group": "F", "length_ang": 1.669, "bond_order": 0.56, "charge": -0.59, "hydrogen_bonds_accepted": 1, "angle_from_the_leaving_atom": 171}, {"atoms": "Si2–F3", "group": "F", "length_ang": 1.622, "bond_order": 0.6, "charge": -0.59, "hydrogen_bonds_accepted": 0, "angle_from_the_leaving_atom": 93}, {"atoms": "Si2–F4", "group": "F", "length_ang": 1.635, "bond_order": 0.6, "charge": -0.59, "hydrogen_bonds_accepted": 0, "angle_from_the_leaving_atom": 87}, {"atoms": "Si2–O7", "group": "OH₂", "length_ang": 2.874, "bond_order": 0.07, "charge": -0.75, "hydrogen_bonds_accepted": 1, "angle_from_the_leaving_atom": 91}, {"atoms": "Si2–O8", "group": "O(P)", "length_ang": 1.683, "bond_order": 0.61, "charge": -0.98, "hydrogen_bonds_accepted": 0, "angle_from_the_leaving_atom": 85}]}, {"point": "intermediate 3", "what": "an adduct", "molecules": "Si₂H₉PNO₅F₃ + 3 H₂O", "free_energy_at_25_C_kJ_per_mol": {"PBE0-D3(BJ)": -21.6, "r²SCAN-D4": -28.5, "LC-ωPBE-D3(BJ)": -33.1, "CCSD(T)": -14.5, "ωB97M-V in C-PCM": -22.9}, "energy_without_thermal_terms_by_ωB97M-V_kJ_per_mol": -112.5, "centre": "Si2", "centre's_charge": 1.95, "centre's_neighbours": [{"atoms": "Si2–N5", "group": "NH₂(Si), which leaves", "length_ang": 1.945, "bond_order": 0.46, "charge": -0.94, "hydrogen_bonds_accepted": 0}, {"atoms": "Si2–F1", "group": "F", "length_ang": 1.676, "bond_order": 0.53, "charge": -0.63, "hydrogen_bonds_accepted": 0, "angle_from_the_leaving_atom": 88}, {"atoms": "Si2–F3", "group": "F", "length_ang": 1.666, "bond_order": 0.55, "charge": -0.63, "hydrogen_bonds_accepted": 0, "angle_from_the_leaving_atom": 89}, {"atoms": "Si2–F4", "group": "F", "length_ang": 1.69, "bond_order": 0.52, "charge": -0.6, "hydrogen_bonds_accepted": 1, "angle_from_the_leaving_atom": 178}, {"atoms": "Si2–O12", "group": "O(P)", "length_ang": 1.738, "bond_order": 0.54, "charge": -0.99, "hydrogen_bonds_accepted": 0, "angle_from_the_leaving_atom": 91}, {"atoms": "Si2–O14", "group": "OH₂", "length_ang": 1.895, "bond_order": 0.39, "charge": -0.68, "hydrogen_bonds_accepted": 0, "angle_from_the_leaving_atom": 88}]}, {"point": "saddle 3", "what": "Between the two ends of its descents, H20 moves from O7 to O10.", "unstable_mode_per_cm": "753i", "that_mode_mostly_changes": ["O7–H20", "O10–H20"], "free_energy_at_25_C_kJ_per_mol": {"ωB97M-V": -31.0, "PBE0-D3(BJ)": -29.9, "r²SCAN-D4": -40.3, "LC-ωPBE-D3(BJ)": -40.7, "CCSD(T)": -14.2, "ωB97M-V in C-PCM": -28.6}, "energy_without_thermal_terms_by_ωB97M-V_kJ_per_mol": -99.9, "note": "By ωB97M-V, with the thermal terms, it lies under a neighbouring minimum, and so is no barrier from that side.", "centre": "Si2", "centre's_charge": 1.93, "centre's_neighbours": [{"atoms": "Si2–N5", "group": "NH₂(Si), which leaves", "length_ang": 1.932, "bond_order": 0.46, "charge": -0.93, "hydrogen_bonds_accepted": 0}, {"atoms": "Si2–F1", "group": "F", "length_ang": 1.711, "bond_order": 0.49, "charge": -0.61, "hydrogen_bonds_accepted": 1, "angle_from_the_leaving_atom": 88}, {"atoms": "Si2–F3", "group": "F", "length_ang": 1.677, "bond_order": 0.52, "charge": -0.64, "hydrogen_bonds_accepted": 0, "angle_from_the_leaving_atom": 89}, {"atoms": "Si2–F4", "group": "F", "length_ang": 1.676, "bond_order": 0.54, "charge": -0.63, "hydrogen_bonds_accepted": 0, "angle_from_the_leaving_atom": 90}, {"atoms": "Si2–O7", "group": "OH", "length_ang": 1.808, "bond_order": 0.49, "charge": -0.75, "hydrogen_bonds_accepted": 2, "angle_from_the_leaving_atom": 178}, {"atoms": "Si2–O8", "group": "O(P)", "length_ang": 1.792, "bond_order": 0.48, "charge": -0.97, "hydrogen_bonds_accepted": 0, "angle_from_the_leaving_atom": 89}], "other_changing_bonds": [{"atoms": "O7–H20", "length_ang": 1.214, "bond_order": 0.41}, {"atoms": "O10–H20", "length_ang": 1.205, "bond_order": 0.42}]}, {"point": "intermediate 4", "what": "an adduct", "molecules": "Si₂H₉PNO₅F₃ + 3 H₂O", "free_energy_at_25_C_kJ_per_mol": {"ωB97M-V": -31.8, "PBE0-D3(BJ)": -28.8, "r²SCAN-D4": -38.3, "LC-ωPBE-D3(BJ)": -39.8, "CCSD(T)": -14.8, "ωB97M-V in C-PCM": -31.7}, "energy_without_thermal_terms_by_ωB97M-V_kJ_per_mol": -105.1, "centre": "Si2", "centre's_charge": 1.92, "centre's_neighbours": [{"atoms": "Si2–N5", "group": "NH₂(Si), which leaves", "length_ang": 1.952, "bond_order": 0.45, "charge": -0.93, "hydrogen_bonds_accepted": 0}, {"atoms": "Si2–F1", "group": "F", "length_ang": 1.718, "bond_order": 0.48, "charge": -0.62, "hydrogen_bonds_accepted": 1, "angle_from_the_leaving_atom": 87}, {"atoms": "Si2–F3", "group": "F", "length_ang": 1.682, "bond_order": 0.52, "charge": -0.64, "hydrogen_bonds_accepted": 0, "angle_from_the_leaving_atom": 88}, {"atoms": "Si2–F4", "group": "F", "length_ang": 1.681, "bond_order": 0.53, "charge": -0.64, "hydrogen_bonds_accepted": 0, "angle_from_the_leaving_atom": 89}, {"atoms": "Si2–O7", "group": "OH", "length_ang": 1.755, "bond_order": 0.56, "charge": -0.83, "hydrogen_bonds_accepted": 2, "angle_from_the_leaving_atom": 177}, {"atoms": "Si2–O8", "group": "O(P)", "length_ang": 1.818, "bond_order": 0.45, "charge": -0.96, "hydrogen_bonds_accepted": 0, "angle_from_the_leaving_atom": 87}]}, {"point": "saddle 4", "what": "Between the two ends of its descents, Si2–O11 breaks.", "unstable_mode_per_cm": "47i", "that_mode_mostly_changes": ["Si2–O11"], "free_energy_at_25_C_kJ_per_mol": {"ωB97M-V": 6.2, "PBE0-D3(BJ)": 11.7, "r²SCAN-D4": 2.2, "LC-ωPBE-D3(BJ)": 4.1, "CCSD(T)": 17.8, "ωB97M-V in C-PCM": 9.3}, "energy_without_thermal_terms_by_ωB97M-V_kJ_per_mol": -66.3, "centre": "Si2", "centre's_charge": 1.98, "centre's_neighbours": [{"atoms": "Si2–N5", "group": "NH₂(Si), which leaves", "length_ang": 1.883, "bond_order": 0.52, "charge": -0.94, "hydrogen_bonds_accepted": 0}, {"atoms": "Si2–F1", "group": "F", "length_ang": 1.667, "bond_order": 0.53, "charge": -0.63, "hydrogen_bonds_accepted": 0, "angle_from_the_leaving_atom": 87}, {"atoms": "Si2–F3", "group": "F", "length_ang": 1.629, "bond_order": 0.59, "charge": -0.59, "hydrogen_bonds_accepted": 0, "angle_from_the_leaving_atom": 103}, {"atoms": "Si2–F4", "group": "F", "length_ang": 1.674, "bond_order": 0.54, "charge": -0.63, "hydrogen_bonds_accepted": 0, "angle_from_the_leaving_atom": 87}, {"atoms": "Si2–O11", "group": "O(P)", "length_ang": 2.88, "bond_order": 0.06, "charge": -1.04, "hydrogen_bonds_accepted": 1, "angle_from_the_leaving_atom": 70}, {"atoms": "Si2–O14", "group": "OH", "length_ang": 1.682, "bond_order": 0.69, "charge": -0.85, "hydrogen_bonds_accepted": 1, "angle_from_the_leaving_atom": 146}]}, {"point": "intermediate 5", "what": "an adduct", "molecules": "Si₂H₆NOF₃ + H₃PO₄ + 3 H₂O", "free_energy_at_25_C_kJ_per_mol": {"ωB97M-V": -9.3, "PBE0-D3(BJ)": -10.0, "r²SCAN-D4": -14.2, "LC-ωPBE-D3(BJ)": -12.8, "CCSD(T)": -1.9, "ωB97M-V in C-PCM": 0.7}, "energy_without_thermal_terms_by_ωB97M-V_kJ_per_mol": -84.3, "centre": "Si2", "centre's_charge": 2.0, "centre's_neighbours": [{"atoms": "Si2–N5", "group": "NH₂(Si), which leaves", "length_ang": 1.954, "bond_order": 0.45, "charge": -0.94, "hydrogen_bonds_accepted": 0}, {"atoms": "Si2–F1", "group": "F", "length_ang": 1.642, "bond_order": 0.57, "charge": -0.58, "hydrogen_bonds_accepted": 1, "angle_from_the_leaving_atom": 86}, {"atoms": "Si2–F3", "group": "F", "length_ang": 1.627, "bond_order": 0.6, "charge": -0.59, "hydrogen_bonds_accepted": 0, "angle_from_the_leaving_atom": 87}, {"atoms": "Si2–F4", "group": "F", "length_ang": 1.667, "bond_order": 0.56, "charge": -0.62, "hydrogen_bonds_accepted": 0, "angle_from_the_leaving_atom": 176}, {"atoms": "Si2–O15", "group": "OH", "length_ang": 1.646, "bond_order": 0.73, "charge": -0.88, "hydrogen_bonds_accepted": 1, "angle_from_the_leaving_atom": 89}]}, {"point": "held point 2", "what": "No lower saddle was found for this part, in which Si2–N5 breaks. In its place this is the structure relaxed with Si2–N5 held apart, from which DFT falls to the bonded side when it's let go.", "force_left_on_that_bond_eV_per_ang": 0.09, "free_energy_at_25_C_kJ_per_mol": {"ωB97M-V": 1.4, "PBE0-D3(BJ)": 1.5, "r²SCAN-D4": -5.4, "LC-ωPBE-D3(BJ)": 3.6, "CCSD(T)": 8.3, "ωB97M-V in C-PCM": 5.0}, "energy_without_thermal_terms_by_ωB97M-V_kJ_per_mol": -51.0, "centre": "Si2", "centre's_charge": 2.11, "centre's_neighbours": [{"atoms": "Si2–N5", "group": "NH₂(Si), which leaves", "length_ang": 3.417, "bond_order": 0, "charge": -1.03, "hydrogen_bonds_accepted": 0}, {"atoms": "Si2–F1", "group": "F", "length_ang": 1.593, "bond_order": 0.64, "charge": -0.56, "hydrogen_bonds_accepted": 0, "angle_from_the_leaving_atom": 69}, {"atoms": "Si2–F3", "group": "F", "length_ang": 1.592, "bond_order": 0.65, "charge": -0.57, "hydrogen_bonds_accepted": 0, "angle_from_the_leaving_atom": 172}, {"atoms": "Si2–F4", "group": "F", "length_ang": 1.587, "bond_order": 0.66, "charge": -0.56, "hydrogen_bonds_accepted": 0, "angle_from_the_leaving_atom": 72}, {"atoms": "Si2–O15", "group": "OH", "length_ang": 1.581, "bond_order": 0.86, "charge": -0.92, "hydrogen_bonds_accepted": 1, "angle_from_the_leaving_atom": 80}]}, {"point": "the products' complex", "molecules": "SiHOF₃ + H₂PO₄⁻ + SiH₆N⁺ + 3 H₂O", "free_energy_at_25_C_kJ_per_mol": {"ωB97M-V": -17.8, "PBE0-D3(BJ)": -20.5, "LC-ωPBE-D3(BJ)": -18.9, "CCSD(T)": -10.7, "ωB97M-V in C-PCM": -12.4}, "energy_without_thermal_terms_by_ωB97M-V_kJ_per_mol": -80.4, "centre": "Si2", "centre's_charge": 2.11, "centre's_neighbours": [{"atoms": "Si2–N5", "group": "NH₃(Si), which leaves", "length_ang": 3.817, "bond_order": 0, "charge": -0.78, "hydrogen_bonds_accepted": 0}, {"atoms": "Si2–F1", "group": "F", "length_ang": 1.591, "bond_order": 0.65, "charge": -0.57, "hydrogen_bonds_accepted": 0}, {"atoms": "Si2–F3", "group": "F", "length_ang": 1.593, "bond_order": 0.64, "charge": -0.58, "hydrogen_bonds_accepted": 0}, {"atoms": "Si2–F4", "group": "F", "length_ang": 1.592, "bond_order": 0.65, "charge": -0.57, "hydrogen_bonds_accepted": 0}, {"atoms": "Si2–O13", "group": "OH", "length_ang": 1.581, "bond_order": 0.87, "charge": -0.96, "hydrogen_bonds_accepted": 1}]}], "net_reaction": {"about": "That bond's reaction with the neutral reagent, between separate molecules in the continuum with no explicit water, each at 1 mol/L but for water, which is pure. Against eight measured equilibria, ωB97M-V's net reactions are 28 kJ/mol (109%) too favourable for the four in which HF replaces a borate's OH, and 6 (47%) off on average for the rest.", "smiles": "F[Si](F)(F)N[SiH3] + O >> N[SiH3] + O[Si](F)(F)F", "free_energy_at_25_C_kJ_per_mol": {"ωB97M-V": -30.4, "PBE0-D3(BJ)": -28.5, "r²SCAN-D4": -34.3, "LC-ωPBE-D3(BJ)": -26.5, "CCSD(T)": -30.7, "ωB97M-V in C-PCM": -35.9}, "energy_without_thermal_terms_by_ωB97M-V_kJ_per_mol": -14.7}, "other_saddles_or_held_points": {"about": "These are the structures' own B3LYP-D4 energies, with no thermal terms, above the reactants' complex. None is on the paths above.", "list": [{"between": ["intermediate 5", "intermediate 3"], "is_a_saddle": true, "energy_kJ_per_mol": -9.1, "changing_bonds_ang": ["Si–O 2.86"]}]}, "starts_in_the_search": 8649, "series": ["Si–NHSiH₃, with NH₂ or F on the centre, in which what changes is the number of F groups on the centre", "Si–NHSiH₃, with OH or F on the centre, in which what changes is the number of F groups on the centre", "SiF–NHSiH₃, with F or NHSiH₃ on the centre, in which what changes is the number of NHSiH₃ groups on the centre", "SiF₃ bound to N, in which what changes is the group that leaves", "SiF₃ bound to SiH₃ through a bridge, in which what changes is the bridge", "SiF₃–NHSiH₃ with each etchant"], "structures_ang": {"the separate cluster": ["F -2.493 -0.786 0.443", "Si -0.960 -1.150 0.191", "F -0.866 -1.523 -1.352", "F -0.737 -2.488 1.025", "N 0.131 0.044 0.590", "Si 0.981 1.204 -0.412", "H 0.312 0.137 1.595", "H 0.671 2.580 0.040", "H 0.517 0.998 -1.800", "H 2.444 0.985 -0.320"], "the reactants' complex": ["F 3.508 -2.228 1.000", "Si 2.464 -1.197 0.384", "F 3.086 0.261 0.589", "F 2.551 -1.425 -1.195", "N 0.961 -1.366 1.061", "Si 0.227 -2.704 1.911", "O -0.148 -0.724 -2.523", "O -1.665 2.656 -0.895", "P -0.479 1.916 -0.189", "O -0.915 0.785 0.689", "O 0.229 3.093 0.550", "O 0.550 1.437 -1.280", "O -3.450 1.105 -1.935", "O -2.247 -1.082 -0.810", "O 2.056 2.432 2.255", "H 0.317 -0.562 0.918", "H -0.996 -3.148 1.201", "H -0.147 -2.297 3.287", "H 1.214 -3.805 1.959", "H 0.555 -1.384 -2.422", "H -2.371 2.056 -1.330", "H -0.895 -1.044 -1.960", "H -1.824 -0.519 -0.118", "H 0.291 0.586 -1.782", "H -3.381 1.068 -2.902", "H 0.960 2.837 1.214", "H -3.164 0.216 -1.616", "H -2.561 -1.883 -0.366", "H 2.618 1.755 1.839", "H 2.656 3.166 2.466"], "held point 1": ["F 0.126 -0.197 2.614", "Si 1.529 0.434 2.222", "F 1.211 1.759 1.383", "F 2.163 1.010 3.567", "N 2.542 -0.659 1.482", "Si 2.263 -2.186 0.668", "O -2.272 1.735 1.032", "O -0.204 -0.625 -0.464", "P -0.302 0.355 -1.581", "O -0.775 1.776 -1.094", "O 1.020 0.619 -2.374", "O -1.257 -0.122 -2.736", "O 2.855 1.935 -1.091", "O -2.566 -0.982 0.767", "O -3.487 -1.107 -1.820", "H -1.635 -0.982 0.424", "H 2.329 -2.063 -0.804", "H 3.355 -3.095 1.100", "H 0.962 -2.732 1.102", "H -1.364 1.781 -0.263", "H -3.108 2.208 0.896", "H 3.530 -0.389 1.508", "H 2.447 2.244 -0.265", "H 1.738 1.135 -1.874", "H 3.111 2.744 -1.563", "H -3.652 -2.015 -2.118", "H -2.609 -1.656 1.462", "H -2.517 0.779 1.084", "H -2.132 -0.530 -2.412", "H -3.299 -1.178 -0.852"], "intermediate 1": ["F -0.307 0.181 2.253", "Si 1.190 0.137 1.570", "F 1.700 1.637 1.124", "F 1.896 0.342 3.083", "N 2.025 -1.316 1.251", "Si 1.917 -2.370 -0.123", "O -2.994 1.936 0.282", "O 0.379 -0.033 -0.051", "P -0.069 0.744 -1.283", "O -0.760 2.078 -0.894", "O 1.103 1.106 -2.229", "O -1.002 -0.147 -2.129", "O 3.106 2.320 -1.218", "O -2.782 -0.585 1.305", "O -2.267 -1.958 -0.966", "H -1.926 -0.438 1.753", "H 2.323 -1.720 -1.392", "H 2.855 -3.491 0.144", "H 0.561 -2.944 -0.314", "H -1.682 2.019 -0.412", "H -3.725 2.000 -0.352", "H 2.650 -1.627 1.994", "H 2.883 2.287 -0.269", "H 1.903 1.630 -1.845", "H 3.144 3.265 -1.439", "H -1.655 -2.685 -0.761", "H -3.389 -0.913 1.987", "H -3.049 1.023 0.663", "H -1.525 -0.924 -1.641", "H -2.502 -1.555 -0.090"], "saddle 1": ["F -0.975 -0.201 3.117", "Si -0.323 -0.298 1.630", "F 1.237 -0.248 2.317", "F -1.906 -0.383 0.971", "N 0.088 -1.858 0.875", "Si 1.155 -3.014 1.726", "O -1.829 3.215 -1.273", "O 0.646 3.251 -0.308", "P 1.168 1.985 0.287", "O 1.949 2.393 1.626", "O 2.058 1.118 -0.575", "O -0.069 1.105 0.768", "O 1.214 -1.111 -1.268", "O -0.892 -0.340 -2.974", "O -2.477 0.791 -1.330", "H 1.927 -1.705 -1.560", "H 0.869 -3.027 3.176", "H 2.562 -2.650 1.466", "H 0.857 -4.341 1.141", "H -2.395 3.722 -0.670", "H 2.225 1.617 2.147", "H 0.716 -1.515 -0.287", "H -0.750 -2.328 0.518", "H 1.633 -0.169 -1.022", "H -0.905 3.272 -0.893", "H -0.135 -0.695 -2.458", "H -1.291 -1.107 -3.413", "H -1.850 0.323 -2.006", "H -2.214 1.810 -1.285", "H -2.295 0.386 -0.443"], "intermediate 2": ["F 1.628 2.059 0.826", "Si 1.250 0.457 1.138", "F 2.805 0.099 1.425", "F 0.341 0.896 2.409", "N 0.790 -1.371 1.524", "Si 1.307 -2.640 0.332", "O -2.586 1.432 1.030", "O 0.630 0.187 -0.379", "P -0.048 0.930 -1.603", "O -0.998 1.969 -1.126", "O 1.093 1.456 -2.532", "O -0.654 -0.209 -2.470", "O 2.536 3.326 -1.485", "O -2.061 -1.204 1.247", "O -2.379 -1.731 -1.387", "H -0.253 -1.395 1.578", "H 2.564 -2.200 -0.300", "H 1.510 -3.885 1.103", "H 0.218 -2.792 -0.647", "H -2.234 1.946 1.772", "H -2.017 1.675 0.258", "H 1.117 -1.612 2.468", "H 2.370 3.100 -0.550", "H 1.643 2.236 -2.170", "H 2.178 4.222 -1.598", "H -2.131 -2.653 -1.557", "H -2.675 -1.629 1.864", "H -2.291 -0.235 1.254", "H -1.358 -0.821 -2.022", "H -2.295 -1.613 -0.403"], "saddle 2": ["F 0.897 2.282 1.048", "Si 0.945 0.628 1.269", "F 2.561 0.525 1.357", "F 0.415 0.810 2.805", "N 0.710 -1.261 1.524", "Si 1.424 -2.378 0.278", "O -1.901 1.021 1.181", "O 0.492 0.320 -0.322", "P -0.099 0.980 -1.626", "O -1.250 1.866 -1.304", "O 1.079 1.671 -2.389", "O -0.422 -0.215 -2.572", "O 2.102 3.654 -1.069", "O -2.127 -1.628 0.974", "O -2.239 -1.815 -1.741", "H -0.314 -1.454 1.541", "H 2.653 -1.769 -0.259", "H 1.732 -3.635 0.994", "H 0.407 -2.602 -0.761", "H -1.852 1.470 0.303", "H -2.219 1.679 1.815", "H 1.042 -1.512 2.463", "H 1.845 3.367 -0.171", "H 1.501 2.468 -1.917", "H 3.072 3.653 -1.069", "H -2.022 -2.726 -1.994", "H -2.802 -2.071 1.508", "H -2.249 -0.656 1.122", "H -1.152 -0.862 -2.241", "H -2.230 -1.809 -0.748"], "intermediate 3": ["F -1.829 -1.630 2.179", "Si -0.529 -0.891 1.424", "F 0.556 -1.303 2.619", "F -0.903 0.593 2.142", "N -0.169 -2.592 0.553", "Si -1.055 -3.101 -0.941", "O -1.023 1.493 -1.471", "O 3.004 0.624 -0.069", "P 1.828 -0.293 -0.561", "O 1.312 0.312 -1.930", "O 2.297 -1.693 -0.715", "O 0.657 -0.102 0.430", "O 2.331 3.081 0.378", "O -1.750 -0.502 0.029", "O -0.383 2.896 0.731", "H 2.478 3.638 -0.402", "H -0.733 -2.147 -2.014", "H -2.494 -3.168 -0.631", "H -0.538 -4.447 -1.277", "H -1.608 1.878 -2.141", "H 0.443 0.804 -1.862", "H 1.351 3.077 0.516", "H -0.299 -3.311 1.276", "H 0.840 -2.615 0.327", "H -0.862 2.184 -0.776", "H 2.756 1.602 0.088", "H -2.689 -0.462 0.277", "H -1.541 0.269 -0.597", "H -0.578 2.150 1.338", "H -0.870 3.659 1.079"], "saddle 3": ["F 0.427 1.813 1.317", "Si 0.197 0.121 1.422", "F 0.050 -1.549 1.478", "F 0.181 0.229 3.094", "N 2.118 -0.079 1.438", "Si 3.014 -0.289 -0.127", "O -1.598 0.329 1.344", "O 0.245 0.021 -0.367", "P -0.655 0.476 -1.531", "O -1.984 0.952 -0.936", "O 0.053 1.579 -2.367", "O -0.837 -0.671 -2.555", "O 1.025 3.395 -0.834", "O -2.965 -2.111 0.793", "O -1.971 -2.735 -1.642", "H 2.330 -0.878 2.050", "H 2.835 0.927 -0.936", "H 4.437 -0.438 0.257", "H 2.535 -1.520 -0.777", "H -1.937 0.714 0.244", "H -1.983 0.878 2.046", "H 2.507 0.731 1.938", "H 0.915 2.931 0.023", "H 0.458 2.342 -1.810", "H 1.984 3.487 -0.953", "H -1.323 -3.442 -1.496", "H -3.902 -1.869 0.729", "H -2.511 -1.292 1.083", "H -1.303 -1.530 -2.185", "H -2.341 -2.522 -0.741"], "intermediate 4": ["F 0.397 1.804 1.326", "Si 0.169 0.106 1.463", "F 0.108 -1.574 1.520", "F 0.240 0.226 3.139", "N 2.115 -0.049 1.430", "Si 2.990 -0.296 -0.137", "O -1.578 0.263 1.411", "O 0.208 -0.012 -0.350", "P -0.634 0.453 -1.534", "O -1.991 0.990 -0.973", "O 0.071 1.561 -2.353", "O -0.869 -0.676 -2.552", "O 1.020 3.360 -0.819", "O -2.941 -2.045 0.752", "O -1.950 -2.728 -1.640", "H 2.352 -0.822 2.065", "H 2.792 0.894 -0.978", "H 4.421 -0.426 0.224", "H 2.512 -1.546 -0.750", "H -2.033 0.797 0.036", "H -1.959 0.743 2.161", "H 2.492 0.785 1.896", "H 0.893 2.903 0.041", "H 0.475 2.328 -1.786", "H 1.981 3.447 -0.924", "H -1.286 -3.418 -1.479", "H -3.873 -1.788 0.673", "H -2.473 -1.227 1.047", "H -1.324 -1.559 -2.171", "H -2.323 -2.496 -0.740"], "saddle 4": ["F 0.964 -1.320 1.495", "Si -0.327 -1.765 0.537", "F -0.632 -3.156 1.329", "F -1.645 -1.888 -0.487", "N -1.331 -0.496 1.501", "Si -2.298 -1.109 2.919", "O -0.951 0.117 -3.119", "O 1.928 1.953 0.625", "P 1.414 1.273 -0.690", "O 1.770 2.349 -1.765", "O -0.016 0.851 -0.626", "O 2.348 0.038 -1.006", "O 1.089 1.606 -4.131", "O 0.749 -2.021 -0.730", "O 0.462 1.458 2.737", "H -1.959 -0.011 0.849", "H -2.982 0.070 3.486", "H -1.328 -1.688 3.866", "H -3.255 -2.102 2.401", "H -0.850 -0.842 -3.218", "H -0.686 0.304 -2.186", "H 0.342 0.996 -3.891", "H 1.555 2.070 -2.730", "H 0.950 1.052 3.472", "H -0.690 0.239 1.861", "H 1.756 1.046 -4.557", "H 0.330 -2.205 -1.585", "H 1.848 -0.832 -0.923", "H 0.055 2.257 3.109", "H 1.388 1.755 1.456"], "intermediate 5": ["F 0.757 -1.809 1.363", "Si 1.448 -1.431 -0.078", "F 2.194 -2.641 -0.869", "F 2.861 -0.987 0.688", "N -0.217 -2.046 -0.896", "Si -0.957 -3.585 -0.283", "O -1.149 0.271 2.096", "O -0.769 1.217 -2.029", "P -2.065 1.426 -1.151", "O -2.188 0.148 -0.236", "O -3.248 1.642 -2.007", "O -1.818 2.660 -0.204", "O 2.581 2.193 0.022", "O 0.239 2.548 1.424", "O 1.213 0.033 -0.791", "H -0.923 -1.297 -0.781", "H -1.765 -3.223 0.895", "H 0.136 -4.515 0.056", "H -1.800 -4.125 -1.370", "H -0.554 1.052 2.003", "H -0.558 -0.496 2.175", "H 0.000 0.762 -1.567", "H -1.788 0.197 0.714", "H -1.003 2.637 0.393", "H 2.784 2.864 -0.651", "H 3.406 2.066 0.518", "H 0.309 3.298 2.035", "H 1.114 2.476 0.972", "H 1.825 0.770 -0.529", "H -0.067 -2.106 -1.911"], "held point 2": ["F 3.180 0.201 -0.265", "Si 2.697 -1.267 -0.649", "F 3.714 -1.750 -1.774", "F 2.985 -2.198 0.604", "N 0.913 -0.064 2.005", "Si 0.154 -1.486 2.606", "O -3.608 0.231 2.325", "O -3.186 0.659 -0.176", "P -1.719 0.558 -0.681", "O -0.983 1.825 -0.112", "O -1.887 0.738 -2.234", "O -1.027 -0.714 -0.306", "O 0.504 0.474 -3.305", "O 1.236 2.332 -1.337", "O 1.237 -1.353 -1.251", "H 0.422 0.530 1.341", "H -1.267 -1.304 3.029", "H 0.927 -1.907 3.803", "H 0.162 -2.592 1.621", "H -3.596 1.057 2.835", "H -2.882 -0.303 2.695", "H -3.338 0.493 0.822", "H -0.079 2.035 -0.542", "H 0.347 -1.091 -0.811", "H -1.024 0.631 -2.746", "H 0.665 0.367 -4.256", "H 2.002 1.954 -0.876", "H 1.125 1.776 -2.140", "H 0.854 -0.329 -2.869", "H 1.474 0.496 2.644"], "the products' complex": ["F 3.505 2.188 1.000", "Si 2.178 2.905 0.495", "F 2.075 2.616 -1.068", "F 2.462 4.469 0.595", "N -1.337 1.779 -0.477", "Si -2.829 1.123 0.376", "O 0.091 -0.132 -2.031", "O 0.767 0.325 2.398", "P 0.774 -0.804 1.382", "O 1.286 -2.125 1.869", "O 1.637 -0.326 0.124", "O -0.723 -0.910 0.839", "O 0.875 2.511 1.299", "O -0.851 -2.579 -1.237", "O 1.144 -4.011 -0.110", "H -0.615 2.109 0.195", "H -3.861 2.149 0.118", "H -3.177 -0.153 -0.266", "H -2.516 1.033 1.809", "H 0.438 0.015 -2.923", "H -0.864 1.070 -1.085", "H -1.561 2.581 -1.081", "H 1.234 -3.394 0.662", "H 1.126 -0.205 -0.726", "H 0.816 1.563 1.827", "H -0.858 -1.577 0.106", "H -0.289 -1.040 -2.011", "H -1.654 -3.087 -1.428", "H -0.166 -3.229 -0.923", "H 0.895 -4.865 0.274"]}, "run_times": ["search by a learned potential (OrbMol-v2) plus a model of solvation (30 atoms): 900 s on 32 vCPUs (AMD EPYC).", "convergence of saddles, with the descents to their ends, by B3LYP-D4 in C-PCM water, in PySCF, 7 runs (30 atoms): 575 to 1,683 s each on 16 vCPUs (AMD EPYC, Intel Xeon).", "relaxation of the lowest candidates by B3LYP-D4 in C-PCM water, in PySCF, 9 runs (30 atoms): 68 to 927 s each on 16 vCPUs (AMD EPYC, Intel Xeon).", "vibrations by B3LYP-D4 in C-PCM water, in PySCF, 14 runs (30 atoms): 751 to 1,096 s each on 32 vCPUs (AMD EPYC, Intel Xeon).", "def2-TZVPD single points in PySCF, in four functionals in SMD water, and in ωB97M-V also in C-PCM and a vacuum, 15 runs (30 atoms): 718 to 1,179 s each on 8 vCPUs (AMD EPYC, Intel Xeon).", "search by a learned potential (OrbMol-v2) plus a model of solvation, 4 runs (3 to 10 atoms): 10 to 213 s each on 4 vCPUs (AMD EPYC).", "relaxation of the lowest candidates by B3LYP-D4 in C-PCM water, in PySCF, 4 runs (3 to 10 atoms): 16 to 163 s each on 4 vCPUs (AMD EPYC).", "vibrations by B3LYP-D4 in C-PCM water, in PySCF, 4 runs (3 to 10 atoms): 7 to 110 s each on 4 vCPUs (AMD EPYC).", "search by a learned potential (OrbMol-v2) plus a model of solvation, 2 runs (20 atoms): 369 to 636 s each on 16 vCPUs (AMD EPYC, Intel Xeon).", "relaxation of the lowest candidates by B3LYP-D4 in C-PCM water, in PySCF, 2 runs (20 atoms): 146 to 182 s each on 8 vCPUs (AMD EPYC).", "vibrations by B3LYP-D4 in C-PCM water, in PySCF, 2 runs (20 atoms): 343 to 352 s each on 16 vCPUs (AMD EPYC, Intel Xeon).", "def2-TZVPD single points in PySCF, in four functionals in SMD water, and in ωB97M-V also in C-PCM and a vacuum, 6 runs (3 to 20 atoms): 18 to 464 s each on 4 vCPUs (AMD EPYC, Intel Xeon)."]}